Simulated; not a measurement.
{"property": "binding of a point defect to a dislocation", "host": "SiC", "host_structure": "zinc-blende", "dislocation": "30° Shockley partial", "burgers_vector": "1/6⟨112⟩, 1.78 Å long", "line": "⟨110⟩", "glide_plane": "{111}", "core": "Si core", "form": "glide set, with its core atoms paired along the line", "defect": "Mg in place of Si", "series": ["Substitutes for Si, and its vacancy, at the 30° Shockley partial (Si core) in 3C-SiC, by defect", "Mg in place of Si at the dislocations of 3C-SiC, by dislocation"], "definition": "The defect's energy in the perfect crystal less that at its best place found at the core, each over the same cell without it, so that a positive value means attraction. The defect is defined by the atoms added and removed, and may take any shape. The main value has the Fermi level at the middle of each method's own gap, and on each side the charge that HSE06 makes stable there, among those found. The cores' own bands keep their filling.", "cell": "A periodic cell of 576 atoms, 12.3 Å long along the line, has two straight dislocations of opposite sign, joined by a ribbon of intrinsic stacking fault. Each lies 15 Å from the nearest other, and the cell was strained to cancel its mean stress, except along the line. The two cores are chemically unlike. One dislocation takes the defect.", "method": "Plane-wave PAW DFT in our DFT code, at 0 K, with no vibrations or spin–orbit coupling. Every run has a cutoff of 330 eV (the middle of its fade, and below the program's default for many elements) and Gaussian smearing of 0.01 eV. r²SCAN relaxed the structures, at its own lattice. The values in HSE06 and a dielectric-dependent r²SCAN hybrid (15.3% exact exchange, which is 1/ε∞ in r²SCAN) are single points on those. Each supercell's energy follows our DFT code's search for lower electronic states, magnetic ones included. The reference is a perfect supercell of 576 atoms with the same length along the line. Forces are under 0.02 eV/Å, at the k-point (¼, ¼, ¼). Charged cells have Kumagai and Oba's correction, with r²SCAN's static permittivity (a mean of 9.8), and the two cells are aligned by the potential at the atoms farthest from the cores. A charge counts only where our own test finds its carriers bound to the defect, and not spread through the cell or along a core. A carrier that only a hybrid's own relaxation would trap is missed.", "search": "At the core the learned potential PET-MAD made 62 relaxations, from unlike sites and from random leaps. At each charge of the main search another learned potential relaxed 41 starts. DFT relaxed 26 structures: the lowest of those and some sites picked for their strain or bonding, and at other charges its own lowest and some with a bond opened. The perfect crystal was searched likewise, with 7 in DFT.", "known_errors": "This kind of calculation missed its small check against measurements. In Si, r²SCAN binds neutral O 44% and neutral B 90% more strongly than measured, and neutral Au 53% more weakly, though measurements average over sites. A weaker check of sites, mostly against images of nitride alloys, passed with 9 of 10: in eight cases in GaN, AlN and diamond (four from one experiment) r²SCAN puts the solute on the observed side of the core, as its size alone would, and in GaN it picks the dislocation that gathers more Al, but not the one that gathers more Mg. Binding energies in other hosts, and the charge levels, are unchecked. In 15 repeats, a cell with 1.8 times the atoms changed r²SCAN's binding by 0.025 eV (3%) on average, and by up to 0.08 eV (20%) for a charged dopant in GaAs. In 5, a longer line changed it by 0.016 eV (1%) on average. In 29 random cases, two searches from different seeds, one twice as wide and neither with exchanges of atoms, gave main values within 0.05 eV in 25. For a vacancy and an interstitial in SiC they differed by 0.6 and 0.7 eV (19 and 66%). In 6 cases the energy at some charge differed by over 0.1 eV, so the other charges and the levels are less sure. On 67 bindings in 14 semiconductors, r²SCAN in VASP differed by 0.024 eV (2%) on average, and at most by 0.18 eV (43%), for Cu in InP. That leaves out five in which VASP ended in another spin state, and those in which it gave no value. In 58 tests of r²SCAN, PBEsol and RPBE on small cells, these settings gave forces within 0.5% of those at 600 eV with the default cores.", "doubts": ["Some of these results are doubtful; see the notes after them."], "charge": {"at_the_core": 0, "in_the_perfect_crystal": -1}, "binding_energy_eV": {"r²SCAN": 2.34, "HSE06": 2.63, "dielectric-dependent r²SCAN hybrid": 2.52}, "agreement": "All find attraction. They span 0.29 eV, or 12% of their mean size.", "by_charge": {"+2": {"r²SCAN at the core": "3 C at 1.99–2.01 Å, 0.0 μB, but not stable while the clean core is neutral, so the core itself may hold these carriers", "r²SCAN in the perfect crystal": "leaves holes in a band"}, "+1": {"r²SCAN at the core": "3 C at 1.99–2.02 Å, 1.0 μB, but not stable while the clean core is neutral, so the core itself may hold these carriers", "r²SCAN in the perfect crystal": "4 C at 2.12 Å, 3.0 μB"}, "0": {"r²SCAN at the core": "3 C at 2.00–2.03 Å, 0.0 μB", "r²SCAN in the perfect crystal": "4 C at 2.06–2.15 Å, 2.0 μB", "binding_eV": {"r²SCAN": 2.68, "HSE06": 2.95}}, "−1": {"r²SCAN at the core": "4 C at 2.05–2.20 Å, 1.0 μB, and metastable, as freeing carriers to a band gains 0.11 eV", "r²SCAN in the perfect crystal": "4 C at 2.06–2.17 Å, 1.0 μB"}, "−2": {"r²SCAN at the core": "4 C at 2.11–2.14 Å, 0.0 μB", "r²SCAN in the perfect crystal": "4 C at 2.08 Å, 0.0 μB", "binding_eV": {"r²SCAN": 0.94, "HSE06": 0.96}}}, "charge_levels": {"about": "Transitions between the charges that count, in eV above the perfect crystal's valence edge, so with no shallow, hydrogen-like ones. HSE06 has only the charges that r²SCAN makes stable, or nearly so, in or near its gap, at the core or in the crystal. The core's are given only within the window in which the clean core stays neutral, as judged by the clean array's bands and by opening a bond to trap two carriers.", "r²SCAN": {"crystal's_gap": 1.72, "in_the_perfect_crystal": {"+1/0": 0.21, "0/−1": 0.53, "−1/−2": 1.0}, "window": [0.49, 1.72], "at_the_core": {"0/−2": 1.63}, "binding_eV_with_the_Fermi_level_at_the_window's_ends": [2.68, 0.94]}, "HSE06": {"crystal's_gap": 2.23, "in_the_perfect_crystal": {"+1/0": 0.48, "0/−1": 0.8, "−1/−2": 1.29}, "window": [0.77, 2.23], "at_the_core": {"0/−2": 2.04}, "binding_eV_with_the_Fermi_level_at_the_window's_ends": [2.95, 0.96]}}, "by_place": {"about": "r²SCAN's binding at each unlike place that it relaxed, with the charge 0 there and in the perfect crystal. It leaves out 1 where the defect didn't hold that charge or the other dislocation changed, which may be lower.", "columns": ["x from the core's middle (Å)", "y", "the clean site's volume (% over the crystal's)", "nearest atoms", "binding (eV)"], "rows": [[0.1, 0.5, 11.1, "3 C at 2.00–2.03 Å, with 0 μB, for 2 in the crystal", 2.68], [0.1, 0.5, 11.9, "3 C at 2.00–2.03 Å, with 0 μB, for 2 in the crystal", 2.67], [2.6, 0.4, -2.1, "4 C at 2.06–2.21 Å, with 0 μB, for 2 in the crystal", 2.29], [1.5, -2.1, 5.8, "4 C at 2.09–2.13 Å, with 0 μB, for 2 in the crystal", 1.45], [-0.8, 3.0, -4.6, "4 C at 2.05–2.10 Å, with 0 μB, for 2 in the crystal", 1.39]]}, "structures_in_r²SCAN": {"about": "Of the main states. Atoms are given in Å from the guest, with z along the line, and at the core y normal to {111}. The crystal's nearest neighbours are 1.89 Å apart. A Löwdin charge depends on its basis, and suits only a comparison of the two places.", "clean_core": {"period_ang": 6.16, "in_6.16_ang_of_line": {"rings_of_3_4_5_or_7_atoms": {"5": 3}, "atoms_without_their_four_usual_neighbours": {"Si bonded to 3 C and 1 Si": 2}}, "shortest_and_longest_bonds_ang": {"Si–C": [1.84, 2.0], "Si–Si": [2.37, 2.37]}, "least_and_greatest_bond_angle_deg": [91, 124]}, "at_the_core": {"ang_from_the_core's_middle": 0.5, "side": "the extra half-plane's (compressed)", "clean_site's_Voronoi_volume_percent_over_the_crystal's": 11.1, "clean_site's_neighbours": {"C": 3, "Si": 1}, "electron's_potential_energy_at_the_clean_site_over_the_far_atoms'_eV": 0.42, "nearest_atoms": "3 C at 2.00–2.03 Å", "ang_off_its_site": 0.1, "host_atoms_that_moved_over_0.3_bonds": 2, "Lowdin_charge_e": 1.56, "moment_added_to_the_cell_muB": 0.0, "atoms": ["Mg 0.00 0.00 0.00", "C 1.81 -0.84 -0.08", "C -1.73 -0.78 0.70", "C 0.02 2.01 0.33", "Si -2.52 -0.10 -0.89", "Si -0.85 2.50 -1.17", "Si 2.53 -0.11 1.47", "C -1.53 -0.70 -2.41", "Si 1.46 -2.62 -0.31", "Si 2.59 -0.13 -1.55", "Si 1.76 2.47 0.19", "Si -1.43 -2.59 0.89", "Si 0.04 0.09 -3.13", "Si -0.87 2.48 1.85", "C -0.42 -3.19 -0.58", "Si -0.03 0.07 3.32", "C -2.60 1.79 -1.05", "Si -2.55 -0.09 2.14", "C 0.03 1.91 -2.74"]}, "in_the_perfect_crystal": {"nearest_atoms": "4 C at 2.06–2.17 Å", "ang_off_its_site": 0.03, "host_atoms_that_moved_over_0.3_bonds": 0, "Lowdin_charge_e": 1.55, "moment_added_to_the_cell_muB": 1.0, "guest's_Hirshfeld_moment_muB": 0.06, "charge_correction_eV": 0.09, "atoms": ["Mg 0.00 0.00 0.00", "C -1.94 -0.71 -0.04", "C 0.03 2.06 -0.04", "C 1.01 -0.71 1.66", "C 1.03 -0.73 -1.77", "Si 0.04 -0.02 3.05", "Si -2.66 -0.03 1.49", "Si -0.86 2.52 1.49", "Si -2.67 -0.02 -1.55", "Si -0.87 2.53 -1.55", "Si -1.79 -2.52 -0.02", "Si 1.78 2.53 -0.02", "Si 2.69 -0.02 1.54", "Si 0.92 -2.53 1.54", "Si 0.00 0.00 -3.12", "Si 2.72 0.00 -1.56", "Si 0.91 -2.56 -1.56"]}}, "notes_on_the_results": {"doubts": ["Atoms over two bonds from the defect moved by up to 0.7 Å, so the core has shifted or been rebuilt, and the value holds for one defect in each 12 Å of line."]}, "run_times": ["r²SCAN relaxation of the host alone in the dipole's cell, with a search for lower electronic states, in our DFT code (576 atoms): 290 s on 16 vCPUs (AMD EPYC).", "a search of a defect's sites and shapes, with the learned potential PET-MAD, 2 runs (576 atoms): 223 to 355 s each on 16 vCPUs (AMD EPYC, Intel Xeon).", "r²SCAN relaxation of the defect in the dipole's cell, with a search for lower electronic states, in our DFT code, 26 runs (576 atoms): 19 to 157 s each on one H100.", "relaxations with a learned potential, and not DFT, 10 runs (576 atoms): 4 to 14 s each on one shared H100.", "r²SCAN relaxation of the host after the guest has left, in the dipole's cell, with a search for lower electronic states, in our DFT code, 2 runs (576 atoms): 19 to 20 s each on one H100.", "HSE06 single point of the defect in the dipole's cell, with a search for lower electronic states, in our DFT code, 4 runs (576 atoms): 33 to 43 s each on one H100.", "HSE06 single point of the host alone in the dipole's cell, with a search for lower electronic states, in our DFT code (576 atoms): 27 s on one H200.", "r²SCAN relaxation of carriers that the clean core traps, in the dipole's cell, with a search for lower electronic states, in our DFT code, 2 runs (576 atoms): 298 to 303 s each on 16 vCPUs (AMD EPYC).", "HSE06 single point of carriers that the clean core traps, in the dipole's cell, with a search for lower electronic states, in our DFT code (576 atoms): 28 s on one H200.", "dielectric-dependent r²SCAN hybrid single point of the defect in the dipole's cell, with a search for lower electronic states, in our DFT code (576 atoms): 45 s on one H100.", "dielectric-dependent r²SCAN hybrid single point of the host alone in the dipole's cell, with a search for lower electronic states, in our DFT code (576 atoms): 38 s on one H200.", "r²SCAN relaxation of the host alone in the perfect supercell, with a search for lower electronic states, in our DFT code (576 atoms): 245 s on 16 vCPUs (AMD EPYC).", "r²SCAN relaxation of the defect in the perfect supercell, with a search for lower electronic states, in our DFT code, 7 runs (576 atoms): 25 to 104 s each on one H100.", "HSE06 single point of the defect in the perfect supercell, with a search for lower electronic states, in our DFT code, 4 runs (576 atoms): 34 to 61 s each on one H100.", "HSE06 single point of the host alone in the perfect supercell, with a search for lower electronic states, in our DFT code (576 atoms): 29 s on one H200.", "dielectric-dependent r²SCAN hybrid single point of the defect in the perfect supercell, with a search for lower electronic states, in our DFT code (576 atoms): 47 s on one H100.", "dielectric-dependent r²SCAN hybrid single point of the host alone in the perfect supercell, with a search for lower electronic states, in our DFT code (576 atoms): 36 s on one H200."]}